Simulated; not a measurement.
{"formula": "HfTi3C2S2", "space_group": "P3m1", "property": "electric field gradients and quadrupole couplings", "method": {"name": "r²SCAN", "program": "dft", "known_error": "In our tests on 74 crystals, 83 quadrupole couplings of various elements lay typically 10% from the measured ones, and within 25% four times in five, though small ones can be far off."}, "notes": ["The gradients are for atoms at rest. Vzz is the tensor's principal value of largest size. A coupling is the size of eQVzz/h, for the isotope's tabulated quadrupole moment Q (Stone, IAEA, INDC(NDS)-0833, 2021). A site's number counts its element's sites in the structure's order.", "Spin–orbit coupling is left out, which can move the gradients at and beside Hf. In our tests it moved some heavy elements' by next to nothing, and Bi's in Bi₂Se₃ by over half."], "caution": "Some of these results are doubtful; see the notes after them.", "values": {"sites": {"Hf": {"Vzz_1e21_V_per_m2": 2.67, "asymmetry": 0.0, "isotope": "177Hf", "quadrupole_coupling_size_MHz": 217, "highest_NQR_line_MHz": 46.6}, "Ti1": {"Vzz_1e21_V_per_m2": 0.84, "asymmetry": 0.0, "Vzz_axis": "along c", "isotope": "49Ti", "quadrupole_coupling_size_MHz": 5.04, "highest_NQR_line_MHz": 1.08}, "Ti2": {"Vzz_1e21_V_per_m2": 0.56, "asymmetry": 0.0, "Vzz_axis": "along c", "isotope": "49Ti", "quadrupole_coupling_size_MHz": 3.35, "highest_NQR_line_MHz": 0.717}, "Ti3": {"Vzz_1e21_V_per_m2": 0.21, "asymmetry": 0.0, "Vzz_axis": "along c", "isotope": "49Ti", "quadrupole_coupling_size_MHz": 1.26, "highest_NQR_line_MHz": 0.271}, "C1": {"Vzz_1e21_V_per_m2": 0.36, "asymmetry": 0.0}, "C2": {"Vzz_1e21_V_per_m2": 0.49, "asymmetry": 0.0}, "S1": {"Vzz_1e21_V_per_m2": 1.85, "asymmetry": 0.0, "isotope": "33S", "quadrupole_coupling_size_MHz": 3.11, "highest_NQR_line_MHz": 1.55}, "S2": {"Vzz_1e21_V_per_m2": 3.32, "asymmetry": 0.0, "isotope": "33S", "quadrupole_coupling_size_MHz": 5.56, "highest_NQR_line_MHz": 2.78}}}, "structure": {"cell": {"a": 3.255, "c": 11.409}, "sites": [["Hf", "1a", 0, 0, 0], ["Ti", "1a", 0, 0, 0.3086], ["Ti", "1b", "1/3", "2/3", 0.5], ["Ti", "1b", "1/3", "2/3", 0.7947], ["C", "1c", "2/3", "1/3", 0.4037], ["C", "1c", "2/3", "1/3", 0.8913], ["S", "1a", 0, 0, 0.6476], ["S", "1b", "1/3", "2/3", 0.1594]], "relaxed_in": "r²SCAN", "starting_structure": "a calculated one from the Open Quantum Materials Database"}, "ground_state": {"method": "r²SCAN", "program": "dft", "energy_above_hull_meV_per_atom": 15, "magnetic_order": "none"}, "notes_on_the_results": {"notes": ["At Hf, C1, C2, S1 and S2, a coarser mesh of k-points may change the gradient by up to a quarter, or by 0.04 × 10²¹ V/m² where it is small."]}, "run_times": {"this_property": ["r²SCAN single point with electric field gradients, 2 runs (8 atoms): 14 s (2,178 k-points) and 28 s (4,500 k-points) on 16 vCPUs (AMD EPYC)."]}}